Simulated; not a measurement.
{"formula": "Nd4Zr3O12", "space_group": "P-1", "property": "relaxed structure and formation energy", "method": {"name": "r²SCAN", "program": "our DFT code", "known_error": "On compounds of trivalent lanthanides with 4f in the core in our tests, it missed measured volumes by 1.5% and five formation enthalpies by 0.1 eV per atom on average. Its competing phases and elements may have used any of our builds. Put on one zero, their energies agreed within 0.13 meV per atom in nine of ten, but about one magnetic run in fifty ended in another state."}, "notes": ["A learned potential took the relaxation's first steps, and DFT finished it. No distortion of lower symmetry was looked for, except any that an order of spins or orbitals brings, so the crystal may be unstable against one.", "The hull is built from a list of measured and predicted phases of these elements, in the same method. Most of those were relaxed by a learned potential and then loosely by DFT, which in a few left the potential's cell as it was.", "A label such as Nd1 counts that element's sites, in the structure's order.", "The formation energy is relative to double hcp Nd, ω-Zr (lower in r²SCAN than its usual form) and O₂ molecules.", "Nd is calculated as trivalent, with its 4f electrons held in the core, so their moment and levels are left out. Its PAW file is pslibrary's, regenerated with an added f projector that was set by agreement with VASP.", "Holding 4f in the core leaves false steps in formation energy from one lanthanide to the next. In our tests against measurement, and relative to La₂O₃, the sesquioxides in plain r²SCAN are bound too weakly by 0.4 eV for each Pr, 0.25 for Nd and 0.1 for Sm, and too strongly by up to 0.1 for Tb to Er and 0.2 for Tm. Gd's and Lu's, with 4f in the valence, are 0.15 and 0.2 too weak on that scale. The steps are smaller in alloys. The energy above the hull mostly cancels these steps. A frozen 4f shell overstates the lanthanides' contraction. In our r²SCAN tests against measured cells, insulators' volumes were typically 2% too large with Pr or Nd and 1 to 2% too small with Dy to Tm, against 0.5% too large with Y, La or Lu.", "The gap in r²SCAN is usually too narrow, but the 4f levels that are left out, above all Pr's and Tb's, can really lie inside a wide gap, and make the real one narrower still."], "values": {"formation_energy_eV_per_atom": -3.718, "energy_above_hull_meV_per_atom": 13, "band_gap_eV": 4.57, "gap_is_direct": false, "least_direct_gap_eV": 4.67, "density_g_per_cm3": 6.31, "volume_Å3_per_atom": 14.43, "magnetic_order_without_4f_moments": "none", "dimensions_of_bonding": 3, "is_polar": false, "nearest_neighbours_Å": {"Zr–O": 2.07, "Nd–O": 2.31}, "neighbours": {"Nd1 and Nd2": "7 O at 2.31 to 2.59 Å", "Zr1 and Zr2": "6 O at 2.07 to 2.21 Å", "O1": "2 Zr at 2.11 Å (148° apart) and 1 Nd at 2.42 Å", "O2 and O3": "2 Zr at 2.09 to 2.21 Å and 2 Nd at 2.31 to 2.59 Å", "O4, O5 and O6": "1 Zr at 2.07 to 2.13 Å and 3 Nd at 2.34 to 2.48 Å"}, "shortest_distances_of_other_pairs_Å": {"Zr–Zr": 3.44, "Nd–Zr": 3.53, "Nd–Nd": 3.68}, "lowest_mixture_of_other_formulas": [{"formula": "Nd2Zr2O7", "space_group": "Fd-3m", "share_of_atoms": 0.868, "formation_energy_eV_per_atom": -3.748, "structure_is_from": "the Materials Project"}, {"formula": "Nd2O3", "space_group": "Ia-3", "share_of_atoms": 0.132, "formation_energy_eV_per_atom": -3.616, "structure_is_from": "the Materials Project"}], "energy_above_that_mixture_meV_per_atom": 13}, "structure": {"cell": {"a": 6.458, "b": 6.553, "c": 6.779, "alpha": 99.9, "beta": 97.55, "gamma": 100.28}, "sites": [["Nd", "2i", 0.297, 0.1343, 0.6078], ["Nd", "2i", 0.3806, 0.6991, 0.8682], ["Zr", "1a", 0, 0, 0], ["Zr", "2i", 0.1546, 0.5984, 0.3363], ["O", "2i", 0.0032, 0.6845, 0.8666], ["O", "2i", 0.0791, 0.8974, 0.2901], ["O", "2i", 0.1637, 0.4339, 0.5749], ["O", "2i", 0.3087, 0.0605, 0.9402], ["O", "2i", 0.4014, 0.8054, 0.5586], ["O", "2i", 0.4116, 0.584, 0.1853]], "relaxed_in": "r²SCAN", "before_relaxation": {"source": "a guess, made by putting other elements into another crystal's structure, and relaxing or resizing it with learned potentials", "space_group": "P-1", "cell": {"a": 6.46, "b": 6.545, "c": 6.76, "alpha": 99.74, "beta": 97.73, "gamma": 100.26}, "sites": [["Nd", "2i", 0.2976, 0.1343, 0.6079], ["Nd", "2i", 0.381, 0.6994, 0.8673], ["Zr", "1a", 0, 0, 0], ["Zr", "2i", 0.154, 0.599, 0.3352], ["O", "2i", 0.0048, 0.6843, 0.8675], ["O", "2i", 0.0781, 0.8983, 0.2919], ["O", "2i", 0.1649, 0.4344, 0.5755], ["O", "2i", 0.3086, 0.0605, 0.9408], ["O", "2i", 0.4026, 0.8059, 0.5583], ["O", "2i", 0.4098, 0.5838, 0.1841]]}}, "notes_on_the_results": {"notes": ["Through its 7 O, Nd1 shares edges with 5 Nd and 4 Zr, and corners with 1 Nd and 2 Zr. Through its 7 O, Nd2 shares edges with 5 Nd and 3 Zr, and corners with 1 Nd and 3 Zr. Through its 6 O, Zr1 shares edges with 4 Nd, and corners with 4 Nd and 4 Zr (Zr–O–Zr 128 to 148°). Through its 6 O, Zr2 shares edges with 5 Nd and 1 Zr, and corners with 3 Nd and 2 Zr (Zr–O–Zr 128 to 148°).", "Learned potentials relaxed some other structures of this formula and put them higher, and DFT didn't calculate them, so one may still be lower. Of those with another symmetry than this one, the nearest is in space group P1, and is estimated to lie about 20 meV per atom higher.", "The relaxed crystal is itself among the listed phases, one built by analogy with a form of Y₄Zr₃O₁₂.", "No moments survive from a start with parallel spins.", "The band gap is indirect, from a point near k = (0.52, −0.42, 0.17) to the zone-boundary point k = (0.5, 0, 0). The least direct gap lies at a point near k = (−0.48, 0.48, 0.38). Here k is in the reciprocal axes of the conventional cell."]}, "run_times": {"relaxation_and_ground_state": ["The learned potential PET-OMat, first guess at the structure, which DFT may not use (19 atoms): 10 s on 4 vCPUs (Intel Xeon).", "Our DFT code, r²SCAN single point, 2 runs (19 atoms): 15 s (48 k-points, spin-polarised) and 22 s (168 k-points) on 16 vCPUs (Intel Xeon).", "Our DFT code, r²SCAN relaxation (19 atoms, 48 k-points, 6 steps): 17 s on 16 vCPUs (Intel Xeon).", "Our DFT code, r²SCAN single point with band energies, 3 runs (19 atoms, 48 k-points): from 15 s (bands at 70 k-points) to 21 s (bands at 30 k-points) on 16 vCPUs (Intel Xeon), summing to 54 s.", "Together these used 29 vCPU-minutes."]}}